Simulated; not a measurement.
{"material": "amorphous B₅₀Si₅₀ oxynitride with 5% N", "nominal_atomic_percent": {"B": 18.47, "N": 3.15, "O": 59.91, "Si": 18.47}, "how_its_cells_were_made": "The learned potential PET-MAD-S 1.6 cooled 6 melts of about 102 atoms (starting temperature 4200 to 4500 K) at 120 K/ps, with its pressure corrected to DFT's, to 45% of their starting temperature, and then to 300 K in a few ps. VASP, in r²SCAN+rVV10 without spin, then relaxed each glass's atoms and volume at 0 K. Springs kept the hot anions from pairing. So fast a quench leaves more disorder than a real glass has, and the composition may really crystallise or unmix.", "caution": "Some of these results are doubtful; see the notes after them.", "cell": "Number 3 of 6. One cell's values scatter about the glass's.", "atoms_in_the_cell": {"B": 18, "N": 4, "O": 59, "Si": 19}, "structure": {"method": "A learned potential's quench, last relaxed in r²SCAN+rVV10 by our DFT code.", "cubic_cell_side_angstrom": 11.153, "positions_angstrom": {"B": [[3.3, 1.32, 9.18], [10.23, 9.55, 9.02], [5.47, 0.38, 5.62], [8.67, 1.66, 2.31], [9.0, 4.47, 10.33], [5.39, 8.21, 11.02], [8.53, 7.78, 8.17], [6.43, 6.92, 9.14], [7.09, 7.11, 4.43], [2.42, 6.08, 11.07], [4.71, 10.09, 7.46], [3.57, 0.68, 4.2], [5.97, 7.41, 2.28], [3.27, 8.1, 7.74], [8.89, 5.52, 3.84], [2.06, 8.31, 1.05], [9.09, 6.52, 6.02], [0.51, 2.78, 7.99]], "N": [[8.36, 6.49, 4.78], [1.79, 4.85, 10.59], [7.75, 4.53, 10.11], [1.86, 7.46, 11.03]], "O": [[5.19, 3.87, 9.97], [5.6, 10.41, 8.43], [10.39, 6.05, 6.08], [0.51, 4.12, 8.29], [6.67, 3.21, 7.9], [6.03, 7.28, 5.28], [10.82, 1.96, 8.69], [8.56, 1.73, 10.19], [0.29, 9.19, 9.54], [3.69, 6.01, 0.41], [8.15, 3.07, 5.69], [8.45, 6.94, 7.13], [10.27, 4.44, 10.56], [5.34, 4.41, 1.57], [6.66, 11.08, 10.62], [5.91, 3.48, 4.58], [3.56, 9.42, 7.83], [8.25, 0.72, 1.41], [4.11, 7.26, 7.06], [0.82, 7.29, 4.41], [3.94, 2.97, 6.48], [6.0, 7.99, 1.06], [3.15, 0.33, 2.94], [4.11, 0.69, 10.08], [1.28, 2.34, 6.94], [4.72, 9.39, 10.81], [0.93, 2.47, 0.46], [9.77, 10.8, 9.27], [3.31, 0.93, 7.87], [2.76, 5.05, 2.55], [9.54, 8.68, 8.24], [7.03, 7.56, 3.13], [0.05, 6.54, 9.3], [4.92, 0.78, 4.44], [3.39, 3.19, 4.07], [1.07, 2.97, 2.97], [3.57, 2.93, 0.62], [6.23, 5.79, 8.39], [6.42, 1.13, 6.24], [2.69, 0.9, 5.25], [8.05, 4.54, 3.39], [4.96, 10.37, 6.15], [5.44, 7.31, 10.0], [10.23, 5.43, 3.57], [1.6, 9.62, 3.72], [9.89, 2.26, 2.14], [4.92, 6.64, 2.7], [2.14, 7.62, 8.31], [2.0, 9.69, 1.11], [4.25, 5.35, 5.32], [7.81, 1.99, 3.32], [1.32, 4.77, 4.78], [8.57, 1.34, 7.61], [6.31, 2.24, 0.53], [3.41, 7.8, 4.64], [2.46, 2.35, 9.52], [0.63, 0.47, 2.19], [7.54, 7.74, 9.11], [2.32, 7.64, 2.23]], "Si": [[9.44, 1.17, 8.95], [2.22, 3.17, 10.92], [7.44, 1.17, 0.09], [6.47, 4.33, 9.06], [0.32, 2.03, 1.9], [5.14, 3.34, 0.35], [5.24, 10.67, 9.99], [4.16, 5.5, 1.85], [4.47, 6.93, 5.53], [7.43, 2.21, 6.88], [4.45, 3.76, 5.16], [1.09, 7.78, 9.53], [7.47, 3.28, 4.22], [0.37, 5.0, 9.63], [2.77, 1.81, 6.6], [0.14, 5.88, 4.73], [2.08, 8.07, 3.78], [2.1, 4.0, 3.58], [1.85, 10.62, 2.47]]}}, "density": {"method": "The volume that VASP's r²SCAN+rVV10 gave after the learned potential's quench.", "known_error": "It was 4% from the measured density (root mean square) in 45 oxide glasses and dense films.", "g_per_cm3": 2.07}, "thermal_conductivity": {"method": "Calculated by the harmonic theory of Allen and Feldman, in r²SCAN+rVV10 without spin, by our plane-wave PAW DFT code. That relaxed the cell's atoms again at its volume, to 0.003 eV/Å, and found its force constants by perturbation theory, at 500 eV and Γ. They were interpolated to 4×4×4 wavevectors, with the long-ranged forces of the Born charges. A mode's diffusivity sums its couplings to the others by the heat flux, and we gave that sum's delta function a Gaussian's standard deviation of 1.8 meV, which is four spacings of the lower half of the modes. The modes have Bose–Einstein statistics, and the structure is frozen at every temperature. Anharmonicity, the long free paths of sound waves, any electrons' heat and a film's interfaces are left out.", "known_error": "It usually reads low, and it failed its check on films. For about 55 bulk oxide glasses at room temperature, it gave a median 0.8 of the measured value, and 0.65 to 1.1 for eight in ten. About a quarter of those were measured as diffusivities, which we multiplied by our own heat capacities. For 19 oxide and nitride films the median was 0.8 too, but that range was 0.5 to 1.6, and it predicted the changes between one laboratory's films no better than assuming none. In–Zn and In–Ga–Zn oxides read 0.45 to 0.75, and no oxide of Hf or Zr could be checked. Other temperatures are nearly unchecked, and the cold values can be much lower still, as Si₃N₄'s was at 100 K.", "at_300_k_w_per_m_k": 0.795, "along_x_y_and_z_at_300_k_w_per_m_k": [0.88, 0.787, 0.718], "by_temperature_w_per_m_k": {"100 K": 0.384, "150 K": 0.533, "200 K": 0.643, "250 K": 0.728, "300 K": 0.795, "400 K": 0.894, "500 K": 0.961, "600 K": 1.01}}, "dielectric_response": {"method": "Perturbation theory in r²SCAN+rVV10 by our DFT code, on a shifted 2×2×2 mesh, with the ions' part from the harmonic modes at Γ. One soft mode can dominate that part in a cell.", "known_error": "These weren't themselves checked against measurements. In 356 oxide cells both constants were a median 2% above those of a method in VASP, whose static constant erred by about 25% against measured oxides. That one was 1.6 to 1.8 times too high for five of nine films with much La or Zr, and only 0.4 to 0.6 of the four highest measured constants, those of Nb₂O₅, SrTa₂O₆, LaLuO₃ and a bismuth borate.", "electronic_dielectric_constant": 2.21, "static_dielectric_constant": 3.75, "mean_born_charges_e": {"B": 2.23, "N": -1.83, "O": -1.61, "Si": 3.27}}, "notes_on_the_results": {"caution": ["In this cell, as last relaxed in r²SCAN+rVV10 by our DFT code, boron has only two neighbours within 2 Å at 1 of 18 sites. The learned potential's fast quench often leaves such atoms, which a real glass needn't have. In r²SCAN+rVV10, cells with them typically have a harmonic mode at 1,800 to 2,100 cm⁻¹, which cells without them lack."]}, "run_times": ["r²SCAN+rVV10 relaxation, perturbation theory with a field and Allen–Feldman sums in our DFT code (100 atoms): 412 s on 16 vCPUs (AMD EPYC)."]}